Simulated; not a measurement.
{"formula": "La3Ni7Ga2", "space_group": "R-3m", "property": "electric field gradients and quadrupole couplings", "method": {"name": "r²SCAN", "program": "our DFT code", "known_error": "In our tests on 74 crystals, 83 quadrupole couplings of various elements lay typically 10% from the measured ones, and within 25% four times in five, though small ones can be far off."}, "notes": ["The gradients are for atoms at rest. Vzz is the tensor's principal value of largest size. A coupling is the size of eQVzz/h, for the isotope's tabulated quadrupole moment Q (Stone, IAEA, INDC(NDS)-0833, 2021). A site's number counts its element's sites in the structure's order."], "caution": "Some of these results are doubtful; see the notes after them.", "values": {"sites": {"La1": {"Vzz_1e21_V_per_m2": 16.4, "asymmetry": 0.0, "isotope": "139La", "quadrupole_coupling_size_MHz": 81.6, "highest_NQR_line_MHz": 17.5}, "La2": {"Vzz_1e21_V_per_m2": -3.04, "asymmetry": 0.0, "isotope": "139La", "quadrupole_coupling_size_MHz": 15.1, "highest_NQR_line_MHz": 3.24}, "Ni1": {"Vzz_1e21_V_per_m2": -5.05, "asymmetry": 0.0, "isotope": "61Ni", "quadrupole_coupling_size_MHz": 19.8, "highest_NQR_line_MHz": 9.89}, "Ni2": {"Vzz_1e21_V_per_m2": 2.89, "asymmetry": 0.52, "isotope": "61Ni", "quadrupole_coupling_size_MHz": 11.3, "highest_NQR_line_MHz": 5.9}, "Ga": {"Vzz_1e21_V_per_m2": -7.31, "asymmetry": 0.0, "Vzz_axis": "along c", "isotope": "69Ga", "quadrupole_coupling_size_MHz": 30.2, "highest_NQR_line_MHz": 15.1}}}, "structure": {"cell": {"a": 5.248, "c": 24.08}, "sites": [["La", "3a", 0, 0, 0], ["La", "6c", 0, 0, 0.1432], ["Ni", "3b", 0, 0, 0.5], ["Ni", "18h", 0.1593, 0.8407, 0.4137], ["Ga", "6c", 0, 0, 0.329]], "relaxed_in": "r²SCAN", "starting_structure": "a calculated one from the Alexandria database"}, "ground_state": {"method": "r²SCAN", "program": "our DFT code", "energy_above_hull_meV_per_atom": 43, "magnetic_order": "none"}, "notes_on_the_results": {"notes": ["By Löwdin's projections, Ga's p orbital along the axis of Vzz holds 0.99 electrons, and the two across it 0.77 each on average. These counts move charge from anions to cations, so they compare only between sites with like neighbours, and to about 0.03 electron. In our tests such counts followed large changes of a gradient, but not always those of about 10%.", "The gradient at Ni1 and Ni2 is less sure than the known error says. In our repeats of gradients over 0.3 × 10²¹ V/m² that passed our other checks, our DFT code's and VASP's sizes differed by over a quarter at 17 of 48 sites of Ni and 12 of 44 of Ir, against 4% of all others.", "At La1, La2, Ni1 and Ni2, a coarser mesh of k-points may change the gradient by up to a quarter, or by 0.04 × 10²¹ V/m² where it is small."]}, "run_times": {"this_property": ["Our DFT code, r²SCAN single point with electric field gradients (12 atoms, 1,323 k-points): 21 s on 16 vCPUs (AMD EPYC).", "Our DFT code, r²SCAN single point with electric field gradients (12 atoms, 500 k-points): 29 s on 4 vCPUs (AMD EPYC).", "Our DFT code, r²SCAN single point (12 atoms, 500 k-points): 37 s on 4 vCPUs (AMD EPYC).", "Together these used 10 vCPU-minutes."]}}